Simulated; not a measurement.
{"formula": "ErPt2Si2", "space_group": "P4/nmm", "property": "surface energy and work function", "of": {"face": "(0 0 1)", "terminations": ["Er, with Pt at 1.21 Å beneath it as cut", "Si, with 2 Pt at 1.34 Å beneath it as cut"]}, "method": {"name": "r²SCAN on a slab", "program": "our DFT code", "known_error": "In our r²SCAN tests, work functions were 0.2 eV too low on average and up to 0.7 (37 faces of 16 crystals), and five elements' mean surface energies within 21% of measurement; compounds' are untested."}, "notes": ["The surface stress is rough: in our test on one face of a metal, it went from 0.8 to 1.9 N/m with the mesh and the thickness.", "The cut breaks 23.4 Er–Pt (3.24 Å), 23.4 Er–Si (3.14 Å) and 5.8 Pt–Si (2.36 Å) bonds per nm², for the two new faces together.", "The slab's two sides differ, so its energy and stress are their means, and any pair of numbers is in the order of the terminations.", "The slab is bare and stoichiometric. A learned potential (PET-OMat) chose its cut and starting positions, from which r²SCAN relaxed it, with its middle held. A reconstruction may have been missed, and no other thickness was tried.", "The values leave out spin–orbit coupling.", "The remaining notes are on the crystal's structure and ground state.", "Er is calculated as trivalent, with its 4f electrons held in the core, so their moment and levels are left out. Its PAW file is pslibrary's, regenerated with an added f projector that was set by agreement with VASP.", "The ground state's values with spin–orbit coupling are our DFT code's without it, plus the changes that VASP finds in r²SCAN, since our DFT code can't add it with our PAW files that hold 4f electrons in the core."], "structure": {"origin_choice": 2, "cell": {"a": 4.136, "c": 9.886}, "sites": [["Er", "2c", 0.25, 0.25, 0.2516], ["Pt", "2a", 0.75, 0.25, 0], ["Pt", "2c", 0.25, 0.25, 0.6258], ["Si", "2b", 0.75, 0.25, 0.5], ["Si", "2c", 0.25, 0.25, 0.865]], "relaxed_in": "r²SCAN", "starting_structure": "a calculated one from the Materials Project", "slab": {"atoms": 20, "thickness_A": 19.8, "surface_cell": {"a": 4.14, "b": 4.14, "gamma": 90.0}}}, "values": {"mean_surface_energy_J_per_m2": 1.78, "work_function_eV": [3.07, 4.56], "mean_tensile_surface_stress_averaged_over_directions_N_per_m": 0.1, "outer_atoms_move_out_from_slab_middle_A": [{"Er": -0.3}, {"Si": -0.18}]}, "ground_state": {"method": "r²SCAN", "program": "our DFT code", "energy_above_hull_meV_per_atom": 0, "magnetic_order_without_4f_moments": "none"}, "notes_on_the_results": {"notes": ["Another cut of this face gives 1.92 J/m², as the mean of its two sides."]}, "run_times": {"this_property": ["The learned potential PET-OMat, first guess at the structure, which DFT may not use (10 atoms): 14 s on 4 vCPUs (Intel Xeon).", "The learned potential PET-OMat, screening and relaxations of candidate slabs, 3 runs (at most 112 atoms): from 46 s (1 face) to 3.6 min (13 faces) on 16 vCPUs (AMD EPYC), summing to 5.2 min.", "Our DFT code, r²SCAN relaxation in a fixed cell, 4 runs (cell with vacuum): from 21 s (20 atoms, 81 k-points, 5 steps) to 97 s (50 atoms, 28 k-points, 8 steps) on 16 vCPUs (AMD EPYC), summing to 3.2 min.", "Our DFT code, r²SCAN single point, 7 runs: from 12 s (10 atoms, 1,372 k-points) to 70 s (50 atoms, 50 k-points, cell with vacuum) on 16 vCPUs (AMD EPYC), summing to 3.9 min.", "Together these used 3.3 vCPU-hours.", "These runs were for 4 cuts of its faces together."]}}